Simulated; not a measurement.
{"formula": "PbTi2O6", "space_group": "C2/m", "property": "electronic permittivity and Born charges", "method": {"name": "HSE06 perturbation theory, with the ions held, on the structure from r²SCAN", "program": "dft", "known_error": "In our tests of HSE06 on 19 crystals without moments, the electronic permittivity was typically 2% from the measured one, and at worst 35% too low."}, "notes": ["Those differ slightly, which adds to the error of any difference between the runs, and can by itself fail a check.", "The indices and the reflectance, at normal incidence, hold well below the gap and above the vibrations, and the polarisability is by Clausius and Mossotti's relation. A single permittivity is a mean over directions, and the single index and the reflectance follow from the mean electronic permittivity. The principal indices are listed lowest first, and the birefringence is their spread.", "Tensors have x along a and y in the plane of a and b, and a Born tensor is that of the atom at its site's listed position, with a row for each direction of the field. An element's sites are numbered in the structure's order.", "The structure's stability wasn't tested in HSE06.", "The values leave out spin–orbit coupling.", "The remaining notes are on the crystal's structure and ground state.", "The gap in r²SCAN is typically 20 to 30% too narrow, by our tests."], "caution": "Some of these results are doubtful; see the notes after them.", "values": {"electronic_permittivity": 5.73, "refractive_index": 2.39, "principal_refractive_indices": [2.315, 2.382, 2.478], "birefringence": 0.163, "reflectance_below_the_gap": 0.169, "electronic_polarisability_Å3_per_formula_unit": 15.8, "electronic_permittivity_tensor": [[5.36, 0, 0.04], [0, 6.14, 0], [0.04, 0, 5.67]], "born_charges_e": [{"site": "Pb", "mean": 4.95, "tensor": [[4.21, 0, -0.81], [0, 5.39, 0], [0.25, 0, 5.24]]}, {"site": "Ti", "mean": 5.91, "tensor": [[6.08, 0, 1.09], [0, 6.46, 0], [0.1, 0, 5.21]]}, {"site": "O1", "mean": -2.76, "tensor": [[-4.04, 0, 0.4], [0, -1.23, 0], [0.55, 0, -3.02]]}, {"site": "O2", "mean": -3.05, "tensor": [[-1.92, 0, 0.25], [0, -5.51, 0], [0.56, 0, -1.73]]}, {"site": "O3", "mean": -2.57, "tensor": [[-2.23, 0, -1.34], [0, -2.42, 0], [-1.33, 0, -3.08]]}]}, "structure": {"cell": {"a": 9.827, "b": 3.657, "c": 6.711, "beta": 115.84}, "sites": [["Pb", "2a", 0, 0, 0], ["Ti", "4i", 0.177, 0, 0.6155], ["O", "4i", 0.0156, 0, 0.6932], ["O", "4i", 0.2899, 0, 0.4145], ["O", "4i", 0.3484, 0, 0.8946]], "relaxed_in": "r²SCAN", "starting_structure": "a calculated one, made by putting other elements into a structure from the Materials Project or the Crystallography Open Database and relaxing it with the learned potential PET-OMat"}, "ground_state": {"method": "r²SCAN", "program": "dft", "energy_above_hull_meV_per_atom": 17, "magnetic_order": "none"}, "notes_on_the_results": {"notes": ["The field's k-mesh was a little too coarse. So HSE06's response is corrected by two thirds of the change that r²SCAN shows from that mesh to a converged one, since HSE06's electronic permittivity changed by about that share in our tests. Uncorrected, the mean electronic permittivity is 5.62.", "Where the gap without exact exchange is narrow or closed, as it is here, HSE06's electronic permittivity can be far off. In our test on PbS, as HSE06 relaxed it, it was 24% too low."]}, "run_times": {"this_property": ["HSE06 single point (9 atoms, 45 k-points): 10 s on 16 vCPUs (AMD EPYC).", "HSE06 DFPT permittivity and Born charges with their ground state (9 atoms, 45 k-points): 5.0 min on 16 vCPUs (AMD EPYC).", "r²SCAN DFPT permittivity and Born charges with their ground state (9 atoms, 45 k-points): 65 s on 4 vCPUs (AMD EPYC).", "r²SCAN DFPT permittivity and Born charges with their ground state (9 atoms, 144 k-points, further k-points of its own for the field's response): 41 s on 4 vCPUs (Intel Xeon 6975P-C).", "Together these used 89 vCPU-minutes."]}}